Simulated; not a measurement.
{"formula": "Sr2TiO3F2", "space_group": "P4/nmm", "property": "point defect", "of": {"defect": "Pr on Sr's site", "site": ["Sr", "2c", 0.25, 0.25, 0.3966]}, "method": {"name": "HSE06 supercell at one k-point, with the atoms held where r²SCAN left them after a search in PBEsol, and corrected for its size, with the 4f electrons of Pr held in the core, as many as Pr³⁺ has", "program": "VASP 6.6.1, with our DFT code for the band gap and the permittivities, and pydefect 0.10.1 for the correction", "known_error": "This sort of defect wasn't checked systematically, but donors' levels deeper than 0.1 eV were 0.3 eV from measured ones on average, and anion vacancies' 0.5 eV; any level at which the 4f shell of Pr gains or loses an electron is missing, and so is any charge that needs one."}, "notes": ["Charges from +1 to −1 were calculated, in a supercell of 128 atoms whose images lie 10.7 Å apart. There, at one mean-value k-point, away from Γ, VASP relaxed eleven defect structures with PBEsol, and then, with r²SCAN, the best at each charge that the defect held. A relaxation stops, often at its first step in the second functional, once it is predicted to gain under 4 meV more in the first or 8 meV in the second, and that gain is counted. One that runs out of steps may have up to 50 meV left. The size correction (after Kumagai and Oba) uses a static permittivity of 10 to 22 by axis. Of two sites it is on the one that is lowest at a charge of +1, by 0.10 eV in PBEsol. Its other charges were started only there, and on another site its levels may differ.", "Only the nearest neighbours are listed, so longer bonds may be left out.", "In such a compound of Ti, HSE06's gap may be too wide as well as too narrow, and the levels' depths err with it.", "The remaining notes are on the crystal's structure and ground state.", "The gap in r²SCAN is typically 20 to 30% too narrow, by our tests."], "caution": "Some of these results are doubtful; see the notes after them.", "values": {"host_band_gap_eV": 3.96, "stable_charges": [1, 0], "further_charges_may_be_stable": true, "transition_levels": [{"charges": "+1/0", "above_valence_band_eV": null, "below_conduction_band_eV": null}]}, "structure": {"origin_choice": 2, "cell": {"a": 3.778, "c": 15.694}, "sites": [["Sr", "2c", 0.25, 0.25, 0.0967], ["Sr", "2c", 0.25, 0.25, 0.3966], ["Ti", "2c", 0.25, 0.25, 0.7372], ["O", "2c", 0.25, 0.25, 0.8484], ["O", "4f", 0.75, 0.25, 0.2948], ["F", "2a", 0.75, 0.25, 0], ["F", "2c", 0.25, 0.25, 0.5566]], "relaxed_in": "r²SCAN", "starting_structure": "a calculated one from the Materials Cloud three-dimensional crystals database, as copied in the data set Massive Atomic Diversity"}, "ground_state": {"method": "r²SCAN", "program": "our DFT code", "energy_above_hull_meV_per_atom": 75, "magnetic_order": "none"}, "notes_on_the_results": {"notes": ["VASP then ran HSE06 on two of the defect's structures and on the perfect cell, with the atoms held. Those are the states that were stable in r²SCAN or might become so, and the hybrid hasn't tested any other charge. The valence-band top is the perfect cell's highest level, moved by r²SCAN's step from its k-point to the true top, and the gap of 4.0 eV is HSE06's by our DFT code.", "As the Fermi level rises through the gap, the defect's charge goes from +1 to 0. (+1/0) isn't settled: at a charge of 0, the study in r²SCAN, with self-interaction taken out, traps its electron, and the hybrid binds it less than that study does, and by under 0.6 eV if at all, on a structure from that study. It isn't known whether the defect can turn negative.", "Counting from the valence-band top, the study from r²SCAN's energies, in the same gap, has (+1/0) at 3.40 eV. That study's energy at a charge of 0 isn't plain r²SCAN's, whose self-interaction tends to spread a carrier. The trapped electron's energy is taken from its orbital, as calculated in the same structure without that carrier. Not all of that study's levels are settled.", "At a charge of +1, it has 4 O at 2.37 Å and 5 F at 2.44 to 2.66 Å, where Sr had 4 O at 2.47 Å and 5 F at 2.51 to 2.77 Å.", "At a charge of +1, HSE06 leaves a force of 0.7 eV/Å, net of any in the perfect cell, on an atom, so that state might gain up to some tenths of an eV by relaxing. With self-interaction taken out, the study in r²SCAN traps an electron 0.56 eV from the conduction-band bottom, at a charge of 0. Methods can differ by half an eV or more on such a carrier, even on one structure.", "The 4f electrons of Pr are held in the core, so any band edge, level or trapping that they would bring is left out. At a charge of −1 the extra electrons spread widely from each of the search's usual starting structures that settled in PBEsol, whose conduction band lies too low. So four distorted starting structures were relaxed again at a k-point where that band lies 0.53 eV higher. None gave a settled structure with those electrons localised in the gap. A DX centre isn't ruled out.", "These further numbers aren't settled. A state at a charge of 0 isn't counted, since a carrier is bound less than in r²SCAN with its self-interaction taken out. If it is counted, then by HSE06's own states, at +1 and 0, (+1/0) lies 0.17 eV below the conduction-band bottom.", "No starting structure put a second electron into the first one's distortion, so a state with two may lie lower than any here, which would deepen its level or add one."]}, "run_times": {"this_property": ["Our DFT code, r²SCAN single point (16 atoms, 36 k-points): 7 s on 4 vCPUs (AMD EPYC).", "Our DFT code, HSE06 single point with band energies (16 atoms, 36 k-points, bands at 2 k-points): 45 s on 16 vCPUs (AMD EPYC).", "Our DFT code, r²SCAN single point with band energies (16 atoms, 98 k-points, bands at 4 k-points): 12 s on 4 vCPUs (AMD EPYC).", "Our DFT code, r²SCAN DFPT Γ-point phonons, permittivity and Born charges with their ground state (16 atoms, 36 k-points, further k-points of its own for the field's response): 26 s on 16 vCPUs (AMD EPYC).", "pydefect, finite-size charge corrections, 15 runs: 2 to 4 s each on 4 vCPUs, summing to 39 s.", "Its runs, timed or not, include those on the perfect crystal, and the semilocal search for the defect's structures."]}}